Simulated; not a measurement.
{"formula": "LiIn2SnBr5", "space_group": "Cmc2_1", "property": "electric field gradients and quadrupole couplings", "method": {"name": "r²SCAN+rVV10", "program": "dft", "known_error": "In our tests on 74 crystals, 83 quadrupole couplings of various elements lay typically 10% from the measured ones, and within 25% four times in five, though small ones can be far off."}, "notes": ["The gradients are for atoms at rest. Vzz is the tensor's principal value of largest size. A coupling is the size of eQVzz/h, for the isotope's tabulated quadrupole moment Q (Stone, IAEA, INDC(NDS)-0833, 2021). A site's number counts its element's sites in the structure's order.", "Spin–orbit coupling is left out, which can move the gradients at and beside In and Sn. In our tests it moved some heavy elements' by next to nothing, and Bi's in Bi₂Se₃ by over half.", "The remaining notes are on the crystal's structure and ground state.", "The gap of a halide in r²SCAN+rVV10 is typically 25 to 35% too narrow, by our tests."], "caution": "The crystal's structure or ground state is in some doubt; see the notes after the results.", "structure": {"cell": {"a": 4.384, "b": 18.796, "c": 13.323}, "sites": [["Li", "4a", 0, 0.0397, 0], ["In", "4a", 0, 0.3731, 0.0802], ["In", "4a", 0, 0.4026, 0.7324], ["Sn", "4a", 0, 0.3111, 0.369], ["Br", "4a", 0, 0.017, 0.6694], ["Br", "4a", 0, 0.1673, 0.404], ["Br", "4a", 0, 0.1751, 0.0236], ["Br", "4a", 0, 0.2202, 0.7254], ["Br", "4a", 0, 0.4931, 0.42]], "relaxed_in": "r²SCAN+rVV10", "starting_structure": "a calculated one from the Alexandria database"}, "values": {"sites": {"Li": {"Vzz_1e21_V_per_m2": 0.035, "asymmetry": 0.61, "isotope": "7Li", "quadrupole_coupling_size_MHz": 0.034, "highest_NQR_line_MHz": 0.018}, "In1": {"Vzz_1e21_V_per_m2": 0.79, "asymmetry": 0.54, "isotope": "115In", "quadrupole_coupling_size_MHz": 14.7, "highest_NQR_line_MHz": 2.4}, "In2": {"Vzz_1e21_V_per_m2": -2.53, "asymmetry": 0.38, "isotope": "115In", "quadrupole_coupling_size_MHz": 47.3, "highest_NQR_line_MHz": 7.79}, "Sn": {"Vzz_1e21_V_per_m2": -5.79, "asymmetry": 0.41}, "Br1": {"Vzz_1e21_V_per_m2": -6.73, "asymmetry": 0.24, "Vzz_axis": "towards a neighbouring Li", "isotope": "79Br", "quadrupole_coupling_size_MHz": 50.2, "highest_NQR_line_MHz": 25.4}, "Br2": {"Vzz_1e21_V_per_m2": 18.2, "asymmetry": 0.16, "Vzz_axis": "towards a neighbouring Sn", "isotope": "79Br", "quadrupole_coupling_size_MHz": 136, "highest_NQR_line_MHz": 68.3}, "Br3": {"Vzz_1e21_V_per_m2": -8.66, "asymmetry": 0.17, "Vzz_axis": "towards a neighbouring Li", "isotope": "79Br", "quadrupole_coupling_size_MHz": 64.6, "highest_NQR_line_MHz": 32.5}, "Br4": {"Vzz_1e21_V_per_m2": -13.1, "asymmetry": 0.43, "Vzz_axis": "at 85° to its shortest bond (to Sn)", "isotope": "79Br", "quadrupole_coupling_size_MHz": 97.7, "highest_NQR_line_MHz": 50.4}, "Br5": {"Vzz_1e21_V_per_m2": 3.12, "asymmetry": 0.69, "Vzz_axis": "at 68° to its shortest bond (to Li)", "isotope": "79Br", "quadrupole_coupling_size_MHz": 23.3, "highest_NQR_line_MHz": 12.5}}}, "ground_state": {"method": "r²SCAN+rVV10", "program": "dft", "energy_above_hull_meV_per_atom": 32, "magnetic_order": "none"}, "notes_on_the_results": {"notes": ["By Löwdin's projections, Br2's p orbital along the axis of Vzz holds 1.65 electrons, and the two across it 1.83 each on average; Br3's p orbital along the axis of Vzz holds 1.89 electrons, and the two across it 1.77 each on average; Br4's p orbital along the axis of Vzz holds 1.85 electrons, and the two across it 1.74 each on average. These counts move charge from anions to cations, so they compare only between sites with like neighbours, and to about 0.03 electron. In our tests an imbalance of under 0.2 electron followed the gradient poorly.", "The remaining notes are on the crystal's structure and ground state.", "The crystal's relaxation moved far from the starting structure."]}, "run_times": {"this_property": ["r²SCAN+rVV10 single point with electric field gradients (18 atoms, 80 k-points): 22 s on 16 vCPUs (Intel Xeon).", "r²SCAN+rVV10 single point (18 atoms, 80 k-points): 14 s on 16 vCPUs (AMD EPYC).", "Together these used 9.6 vCPU-minutes."]}}